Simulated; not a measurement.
{"formula": "Mg3Au2Sn", "space_group": "P4/mmm", "property": "surface energy and work function", "of": {"face": "(0 0 1)", "termination": "half a plane of Sn, with Mg at 2.25 Å beneath it as cut"}, "method": {"name": "r²SCAN on a slab", "program": "dft", "known_error": "In our r²SCAN tests, work functions were 0.2 eV too low on average and up to 0.7 (37 faces of 16 crystals), and five elements' mean surface energies within 21% of measurement; compounds' are untested."}, "notes": ["The surface stress is rough: in our test on one face of a metal, it went from 0.8 to 1.9 N/m with the mesh and the thickness.", "The cut leaves half of one plane on each side, and a face that ends in a whole plane can have very different values.", "The cut breaks 37.7 Mg–Sn (3.22 Å) and 9.4 Sn–Sn (3.26 Å) bonds per nm², for the two new faces together.", "The slab is bare and stoichiometric. A learned potential (PET-OMat) chose its cut and starting positions, from which r²SCAN relaxed it. A reconstruction may have been missed, and no other thickness was tried.", "The values leave out spin–orbit coupling."], "caution": "Some of these results are doubtful; see the notes after them.", "values": {"surface_energy_J_per_m2": 0.7, "work_function_eV": 4.42, "tensile_surface_stress_averaged_over_directions_N_per_m": 0.2, "outer_atoms_move_out_from_slab_middle_A": {"Sn": -0.32}}, "structure": {"cell": {"a": 3.258, "c": 11.04}, "sites": [["Mg", "1a", 0, 0, 0], ["Mg", "2g", 0, 0, 0.2961], ["Au", "2h", 0.5, 0.5, 0.1483], ["Sn", "1d", 0.5, 0.5, 0.5]], "relaxed_in": "r²SCAN", "starting_structure": "a calculated one, made by putting other elements into a structure from the Materials Project or the Crystallography Open Database and relaxing it with the learned potential PET-OMat", "slab": {"atoms": 12, "thickness_A": 11.0, "surface_cell": {"a": 3.26, "b": 6.52, "gamma": 90.0}}}, "ground_state": {"method": "r²SCAN", "program": "dft", "energy_above_hull_meV_per_atom": 56, "magnetic_order": "none"}, "notes_on_the_results": {"notes": ["The final run, on a finer mesh than the relaxation's, leaves forces of up to 0.16 eV/Å, so the moves are rough.", "Another cut of this face gives 0.64 J/m², as the mean of its two sides."]}, "run_times": {"this_property": ["The learned potential PET-OMat, first guess at the structure, which DFT may not use (6 atoms): 10 s on 4 vCPUs (AMD EPYC).", "The learned potential PET-OMat, screening and relaxations of candidate slabs, 3 runs (at most 112 atoms): from 45 s (1 face) to 2.3 min (14 faces) on 16 vCPUs, summing to 4.0 min.", "r²SCAN relaxation in a fixed cell (6 atoms, 144 k-points, cell with vacuum, 5 steps): 33 s on 4 vCPUs (Intel Xeon).", "r²SCAN relaxation in a fixed cell, 5 runs (cell with vacuum): from 10 s (12 atoms, 72 k-points, 3 steps) to 3.2 min (60 atoms, 24 k-points, 6 steps) on 16 vCPUs, summing to 6.2 min.", "r²SCAN single point, 4 runs (6 atoms): from 27 s (1,734 k-points) to 67 s (1,785 k-points) on 4 vCPUs (Intel Xeon), summing to 2.7 min.", "r²SCAN single point, 7 runs: from 10 s (12 atoms, 918 k-points) to 91 s (30 atoms, 85 k-points, cell with vacuum) on 16 vCPUs, summing to 5.6 min.", "Together these used 4.4 vCPU-hours.", "These runs were for 6 cuts of its faces together."]}}